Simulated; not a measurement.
{"formula": "Hf3Po2", "space_group": "I4/mmm", "property": "optical response and colour of a metal", "method": {"name": "r²SCAN+rVV10", "program": "dft", "known_error": "In our tests on 21 metals, its reflectance near 633 nm missed the measured one by 4 percentage points in the median, but by 19 to 28 in copper, TiN and AuAl₂, and in an earlier test by 38 in VN."}, "notes": ["The spectrum is that of independent particles, without local fields or spin–orbit coupling. The free electrons' damping isn't calculated, but taken as 0.1 eV. The transitions between bands are smeared by 0.1 eV, and their lifetimes, which would smooth peaks and dips, are left out.", "A reflectance is a flat surface's at normal incidence, and the colour is that of its mirror reflection in daylight. They and ε are means over polarisations. The film is free-standing and has that mean ε, and the sunlight is AM1.5G. The sphere is far smaller than the wavelength, and a value for a range is a mean over photon energy. The dip is the lowest clear local minimum from 390 to 750 nm, and its place is only rough.", "Local fields would change ε most for light polarised perpendicular to its layers.", "The lowest plasmon is taken as the first energy at which ε₁ rises through zero with an ε₂ under 2, or under 5 if that zero is sharp. The strongest peak of energy loss can lie far higher. Over 8 eV ε₁ often grazes zero, so the plasmon can be many eV wide, and another zero could have counted. Its energy hasn't been tested against measurement.", "The remaining notes are on the crystal's structure and ground state.", "Nearly all the compounds of Po from which the hull is built are copies of like elements' compounds, so a missing competing phase is likelier than usual."], "structure": {"cell": {"a": 3.735, "c": 18.911}, "sites": [["Hf", "2a", 0, 0, 0], ["Hf", "4e", 0, 0, 0.4128], ["Po", "4e", 0, 0, 0.1654]], "relaxed_in": "r²SCAN+rVV10", "starting_structure": "a guess, made by putting other elements into another crystal's structure, with its cell estimated from like compounds, by learned potentials and a fit to DFT's volumes"}, "values": {"unscreened_plasma_energy_of_free_electrons_eV": 2.99, "least_unscreened_plasma_energy_over_polarisations_eV": 1.17, "polarisation_of_plasmon_and_onset": "across c", "lowest_plasmon_eV": 17.77, "interband_onset_eV": null, "reflectance_percent": {"450 nm": 42, "550 nm": 40, "633 nm": 38, "650 nm": 39}, "permittivity_at_633_nm": {"ε1": 9.7, "ε2": 10}, "dip_in_reflectance": {"wavelength_nm": 600, "reflectance_percent": 37}, "interband_ε2": {"0.5 eV": 13, "0.75 eV": 8.6, "1 eV": 8.1, "1.25 eV": 7.2, "1.5 eV": 9.1, "2 eV": 9.7, "3 eV": 14, "5 eV": 11}, "colour_CIELAB": {"L*": 69, "a*": -2, "b*": -3, "C*": 4}, "sunlight_absorbed_by_an_opaque_piece_percent": 59, "daylight_through_a_10_nm_film_percent": 34, "width_of_hyperbolic_range_eV": 0.23, "absorption_of_a_small_sphere_in_water_um2_per_um3": {"400 to 700 nm": 9.4, "700 to 1350 nm": 5.2}, "mean_interband_ε2_from_800_to_2500_nm": 8.6}, "ground_state": {"method": "r²SCAN+rVV10", "program": "dft", "energy_above_hull_meV_per_atom": 0, "magnetic_order": "none"}, "notes_on_the_results": {"notes": ["The free electrons' plasma energy is 2.99 eV (3.6 across c and 1.2 along c). The plasmon is given for light polarised across c, where the crystal conducts best. That polarisation's ε₁ first rises through zero at 0.95 eV, but with an ε₂ of 8.7 that is too damped to count as a plasmon. The lowest zero that is sharp, or has little loss, is the plasmon at 17.77 eV.", "Up to 8 eV, the mean ε₂ of the transitions between bands has a local peak of 16 at 4.1 eV. For light polarised across c, the ε₂ of the transitions between bands is already over 1 at 0.3 eV, the lowest energy that is looked at, so no onset is given. A clear window, in which it stays under 1 just above the plasmon, is looked for only where the plasmon lies under 5 eV.", "At 633 nm, depending on the polarisation, it reflects 39% across c and 36% along c, a contrast of 3 points.", "Between 0.5 and 5 eV, a small sphere of it in water absorbs with its most prominent peak at 0.93 eV, where its cross-section for each volume is 7.6 μm² per μm³ and ε is −0.82 + 8.9i for the polarisation that absorbs most. By 5 eV that cross-section has risen further, to 45. The sphere's plasmon needs ε₁ near −3.5 and a small ε₂.", "From 0.45 eV to 0.68 eV the crystal is hyperbolic: ε₁ is negative for one polarisation and positive for another, and in both larger in size than ε₂. The loss matters least at 0.53 eV, where ε is −32 + 23i across c and 12 + 8.5i along c. Its lower end is set by the positive ε₁, and just beyond it ε is 9.9 + 10i along c. Its upper end is set by the negative ε₁, and just beyond it ε is −14 + 14i across c."]}, "run_times": {"this_property": ["r²SCAN+rVV10 single point with independent-particle optics (5 atoms, 512 k-points, 52 empty bands, k·p interpolation between the k-points): 29 min on 4 vCPUs (Intel Xeon)."]}}